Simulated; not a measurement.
{"formula": "Y3Ag4AsS8", "space_group": "R-3m", "property": "electric field gradients and quadrupole couplings", "method": {"name": "r²SCAN", "program": "dft", "known_error": "In our tests on 74 crystals, 83 quadrupole couplings of various elements lay typically 10% from the measured ones, and within 25% four times in five, though small ones can be far off."}, "notes": ["The gradients are for atoms at rest. Vzz is the tensor's principal value of largest size. A coupling is the size of eQVzz/h, for the isotope's tabulated quadrupole moment Q (Stone, IAEA, INDC(NDS)-0833, 2021). A site's number counts its element's sites in the structure's order.", "The remaining notes are on the crystal's structure and ground state.", "r²SCAN puts Cu's and Ag's filled d levels too high, so such a compound's gap is typically 0.6 to 1.1 eV too narrow, and can close."], "caution": "Some of these results are doubtful; see the notes after them.", "values": {"sites": {"Ag1": {"Vzz_1e21_V_per_m2": 0.44, "asymmetry": 0.0}, "Ag2": {"Vzz_1e21_V_per_m2": 0.95, "asymmetry": 0.95}, "Y": {"Vzz_1e21_V_per_m2": 3.46, "asymmetry": 0.08}, "As": {"Vzz_1e21_V_per_m2": -2.52, "asymmetry": 0.0, "Vzz_axis": "along c", "isotope": "75As", "quadrupole_coupling_size_MHz": 19.0, "highest_NQR_line_MHz": 9.49}, "S1": {"Vzz_1e21_V_per_m2": -0.086, "asymmetry": 0.0, "isotope": "33S", "quadrupole_coupling_size_MHz": 0.144, "highest_NQR_line_MHz": 0.072}, "S2": {"Vzz_1e21_V_per_m2": 9.58, "asymmetry": 0.06, "isotope": "33S", "quadrupole_coupling_size_MHz": 16.1, "highest_NQR_line_MHz": 8.04}}}, "structure": {"cell": {"a": 7.889, "c": 18.601}, "sites": [["Ag", "3a", 0, 0, 0], ["Ag", "9e", 0.5, 0, 0], ["Y", "9d", 0.5, 0, 0.5], ["As", "3b", 0, 0, 0.5], ["S", "6c", 0, 0, 0.2464], ["S", "18h", 0.1607, 0.8393, 0.5789]], "relaxed_in": "r²SCAN", "starting_structure": "a calculated one from the Alexandria database"}, "ground_state": {"method": "r²SCAN", "program": "dft", "energy_above_hull_meV_per_atom": 72, "magnetic_order": "none"}, "notes_on_the_results": {"notes": ["By Löwdin's projections, As's p orbital along the axis of Vzz holds 0.85 electrons, and the two across it 0.82 each on average. These counts move charge from anions to cations, so they compare only between sites with like neighbours, and to about 0.03 electron. In our tests an imbalance of under 0.2 electron followed the gradient poorly.", "Where the asymmetry is near 1, Vzz's sign and axis say little."]}, "run_times": {"this_property": ["r²SCAN single point with electric field gradients (16 atoms, 5×5×5 k-mesh): 13 s on 4 vCPUs (AMD EPYC).", "r²SCAN single point (16 atoms, 5×5×5 k-mesh): 20 s on 4 vCPUs (AMD EPYC).", "Together these used 2.2 vCPU-minutes."]}}